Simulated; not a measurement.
{"formula": "ZrSnO4", "space_group": "C2/c", "property": "spin–orbit splittings at the band edges", "method": {"name": "r²SCAN with spin–orbit coupling", "program": "dft", "known_error": "In our tests on 11 semiconductors with no atom heavier than tellurium, r²SCAN's split-off energies were typically 5% under the measured ones (in Carrier and Wei, arXiv:cond-mat/0403409), while its gaps are usually too narrow, and its spin splittings have had only one test against measurement (Sakano et al., arXiv:1205.3005)."}, "notes": ["The bands, and so the gap, were made self-consistent with spin–orbit coupling, with no atom moved.", "The crystal has an inversion, which with time reversal keeps every level twofold, so no band's spins are split.", "Coordinates of k are in the reciprocal axes of the conventional cell.", "The remaining notes are on the crystal's structure and ground state.", "The gap in r²SCAN is typically 20 to 30% too narrow, by our tests."], "caution": "The crystal's structure or ground state is in some doubt; see the notes after the results.", "values": {"r²SCAN_gap_without_the_coupling_eV": 4.04, "r²SCAN_gap_with_the_coupling_eV": 4.04, "valence_top_at": "near k = (0.03, 0.99, −0.1)", "conduction_bottom_at": "Γ", "valence_spin_splitting_meV": 0, "valence_spin_splitting_coefficient_α_eV_Å": 0, "conduction_spin_splitting_meV": 0, "conduction_spin_splitting_coefficient_α_eV_Å": 0}, "structure": {"cell": {"a": 6.844, "b": 10.61, "c": 5.061, "beta": 131.5}, "sites": [["Zr", "4e", 0, 0.1366, 0.25], ["Sn", "4e", 0, 0.5978, 0.25], ["O", "8f", 0.1783, 0.2851, 0.6601], ["O", "8f", 0.2432, 0.031, 0.7441]], "relaxed_in": "r²SCAN", "starting_structure": "a calculated one from the Alexandria database"}, "ground_state": {"method": "r²SCAN", "program": "dft", "energy_above_hull_meV_per_atom": 67, "magnetic_order": "none"}, "notes_on_the_results": {"notes": ["Without the coupling, neither edge is a threefold level that lies clear of the other bands, so no split-off energy is given.", "The remaining notes are on the crystal's structure and ground state.", "Another structure of this formula, one from Alexandria in space group Cmmm, lies 26 meV per atom below the crystal."]}, "run_times": {"this_property": ["r²SCAN+SOC single point with band energies (12 atoms, 75 k-points, with a search for the band edges over many further k-points): 16 s on 16 vCPUs (AMD EPYC)."]}}